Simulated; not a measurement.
{"formula": "BaCaCu10", "space_group": "Pmmm", "property": "relaxed structure and formation energy", "method": {"name": "r²SCAN", "program": "dft", "known_error": "On alloys and other crystals with few anions or none in our tests, it missed measured formation enthalpies by 0.05 eV per atom and volumes by 1.5% on average. Its competing phases and elements may have used any of our builds. Put on one zero, their energies agreed within 0.13 meV per atom in nine of ten, but about one magnetic run in fifty ended in another state."}, "notes": ["A learned potential took the relaxation's first steps, and DFT finished it. No distortion of lower symmetry was looked for, except any that an order of spins or orbitals brings, so the crystal may be unstable against one.", "The hull is built from a list of measured and predicted phases of these elements, in the same method. Most of those were relaxed by a learned potential and then loosely by DFT, which in a few left the potential's cell as it was.", "In our tests the cohesive energies of 22 transition metals missed by 0.4 eV per atom on average, and a compound carries its elements' errors in proportion.", "The states at the Fermi level are averaged over about 0.1 eV.", "A label such as Cu1 counts that element's sites, in the structure's order.", "The formation energy is relative to bcc Ba, fcc Ca and fcc Cu.", "Our list of phases has no other structure of this formula, so none was compared."], "structure": {"cell": {"a": 3.992, "b": 5.211, "c": 9.032}, "sites": [["Ba", "1a", 0, 0, 0], ["Ca", "1g", 0, 0.5, 0.5], ["Cu", "1d", 0.5, 0, 0.5], ["Cu", "1f", 0.5, 0.5, 0], ["Cu", "2q", 0, 0, 0.3428], ["Cu", "2r", 0, 0.5, 0.1792], ["Cu", "4v", 0.5, 0.257, 0.2629]], "relaxed_in": "r²SCAN", "before_relaxation": {"source": "a calculated one from the Alexandria database", "space_group": "Pmmm", "cell": {"a": 4.038, "b": 5.277, "c": 9.155}, "sites": [["Ba", "1a", 0, 0, 0], ["Ca", "1g", 0, 0.5, 0.5], ["Cu", "1d", 0.5, 0, 0.5], ["Cu", "1f", 0.5, 0.5, 0], ["Cu", "2q", 0, 0, 0.3444], ["Cu", "2r", 0, 0.5, 0.1798], ["Cu", "4v", 0.5, 0.2559, 0.2621]]}}, "values": {"formation_energy_eV_per_atom": -0.034, "energy_above_hull_meV_per_atom": 34, "cohesive_energy_eV_per_atom": 3.62, "band_gap_eV": 0.0, "states_at_fermi_level_per_eV_per_atom": 0.43, "unenhanced_sommerfeld_coefficient_mJ_per_K2_per_mol_of_atoms": 1.0, "density_g_per_cm3": 7.18, "volume_Å3_per_atom": 15.66, "magnetic_order": "none", "dimensions_of_bonding": 3, "is_polar": false, "nearest_neighbours_Å": {"Cu–Cu": 2.45, "Ca–Cu": 2.9, "Ba–Cu": 3.07}, "neighbours": {"Ba": "18 Cu at 3.07 to 3.38 Å", "Ca": "18 Cu at 2.90 to 3.28 Å", "Cu1": "8 Cu (4 at 2.45 and 4 at 2.53 Å) and 4 Ca at 3.28 Å [icosahedron]", "Cu2": "8 Cu (4 at 2.57 and 4 at 2.69 Å) and 4 Ba at 3.28 Å [distorted icosahedron]", "Cu3": "9 Cu (6 at 2.45 to 2.51 and 3 at 2.84 to 3.00 Å), 2 Ca at 2.97 Å and 1 Ba at 3.10 Å", "Cu4": "8 Cu (4 at 2.48, 2 at 2.57 and 2 at 3.00 Å), 1 Ca at 2.90 Å and 2 Ba at 3.07 Å", "Cu5": "8 Cu at 2.48 to 2.69 Å, 2 Ca at 3.19 Å and 2 Ba at 3.38 Å [icosahedron]"}, "shortest_distances_of_other_pairs_Å": {"Ba–Ba": 3.99, "Ca–Ca": 3.99}, "lowest_mixture_of_other_formulas": [{"formula": "CaCu5", "space_group": "P6/mmm", "share_of_atoms": 0.5, "formation_energy_eV_per_atom": -0.115, "structure_is_from": "the Materials Project"}, {"formula": "BaCu3", "space_group": "R-3m", "share_of_atoms": 0.267, "formation_energy_eV_per_atom": -0.028, "structure_is_from": "Alexandria"}, {"formula": "BaCu13", "space_group": "Fm-3c", "share_of_atoms": 0.233, "formation_energy_eV_per_atom": -0.011, "structure_is_from": "the Materials Project"}], "energy_above_that_mixture_meV_per_atom": 34}, "notes_on_the_results": {"notes": ["The relaxed crystal is itself among the listed phases, one from Alexandria.", "No lower state came from starting with parallel spins."]}, "run_times": {"relaxation_and_ground_state": ["The learned potential PET-MAD, first guess at the structure, which DFT may not use (12 atoms): 10 s on 4 vCPUs (Intel Xeon).", "r²SCAN single point, 5 runs (12 atoms): from 15 s (48 k-points, spin-polarised) to 40 s (448 k-points) on 4 vCPUs (AMD EPYC), summing to 2.1 min.", "r²SCAN relaxation (12 atoms, 210 k-points, 4 steps): 9 s on 16 vCPUs (Intel Xeon).", "r²SCAN single point with band energies (12 atoms, 252 k-points, bands at 225 k-points): 21 s on 16 vCPUs (AMD EPYC).", "Together these used 17 vCPU-minutes."]}}